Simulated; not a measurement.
{"formula": "CaFeCoSi2", "space_group": "I-4m2", "property": "relaxed structure and formation energy", "method": {"name": "r²SCAN", "program": "dft", "known_error": "On magnetic metals in our tests, it missed measured formation enthalpies by 0.08 eV per atom and volumes by 2% on average. Its competing phases and elements may have used any of our builds. Put on one zero, their energies agreed within 0.13 meV per atom in nine of ten, but about one magnetic run in fifty ended in another state."}, "notes": ["A learned potential took the relaxation's first steps, and DFT finished it. No distortion of lower symmetry was looked for, except any that an order of spins or orbitals brings, so the crystal may be unstable against one.", "The hull is built from a list of measured and predicted phases of these elements, in the same method. Most of those were relaxed by a learned potential and then loosely by DFT, which in a few left the potential's cell as it was.", "In our tests the cohesive energies of 22 transition metals missed by 0.4 eV per atom on average, and a compound carries its elements' errors in proportion.", "The states at the Fermi level are averaged over about 0.1 eV.", "Our list of phases has no other structure of this formula, so none was compared.", "r²SCAN puts the magnetic metals Cr, Fe and Co too low in energy beside many of their compounds, so one that has been made can seem unstable, most of all where that element is among its competing phases. In our tests, the formation energies of CoSb, Co₂P, Zr₂Co, HfCo₂, FeGe, FeSi and Cr₃Si lay about 0.1 to 0.2 eV per atom above measured ones, but those of Pt's alloys with Cr or Fe (CrPt₃, FePt, FePt₃ and Fe₃Pt) lay about as far below.", "r²SCAN can give a metal moments that are too large, or that the real one lacks, and can choose the wrong order."], "caution": "Some of these results are doubtful; see the notes after them.", "structure": {"cell": {"a": 3.921, "c": 9.856}, "sites": [["Ca", "2a", 0, 0, 0], ["Fe", "2c", 0, 0.5, 0.25], ["Co", "2d", 0, 0.5, 0.75], ["Si", "4e", 0, 0, 0.3662]], "relaxed_in": "r²SCAN", "before_relaxation": {"source": "a calculated one from the Alexandria database", "space_group": "I-4m2", "cell": {"a": 3.945, "c": 9.777}, "sites": [["Ca", "2a", 0, 0, 0], ["Fe", "2c", 0, 0.5, 0.25], ["Co", "2d", 0, 0.5, 0.75], ["Si", "4e", 0, 0, 0.3646]]}}, "values": {"formation_energy_eV_per_atom": -0.422, "energy_above_hull_meV_per_atom": 54, "cohesive_energy_eV_per_atom": 4.58, "band_gap_eV": 0.0, "states_at_fermi_level_per_eV_per_atom": 0.49, "unenhanced_sommerfeld_coefficient_mJ_per_K2_per_mol_of_atoms": 1.15, "density_g_per_cm3": 4.63, "volume_Å3_per_atom": 15.15, "magnetic_order": "antiferromagnetic", "kind_of_order_is_decided_in_this_method": false, "net_moment_μB_per_formula_unit": 0.0, "dimensions_of_bonding": 3, "is_polar": false, "nearest_neighbours_Å": {"Co–Si": 2.27, "Fe–Si": 2.27, "Ca–Si": 3.07}, "neighbours": {"Ca": "8 Si at 3.07 Å, 4 Fe at 3.15 Å and 4 Co at 3.15 Å [2 more Si at 3.61 Å]", "Fe": "4 Si at 2.27 Å, 4 Co at 2.77 Å and 4 Ca at 3.15 Å", "Co": "4 Si at 2.27 Å, 4 Fe at 2.77 Å and 4 Ca at 3.15 Å", "Si": "2 Fe at 2.27 Å, 2 Co at 2.27 Å, 1 Si at 2.64 Å and 4 Ca at 3.07 Å [1 more Ca at 3.61 Å]"}, "shortest_distances_of_other_pairs_Å": {"Ca–Ca": 3.92, "Fe–Fe": 3.92, "Co–Co": 3.92}, "lowest_mixture_of_other_formulas": [{"formula": "CaSi", "space_group": "Cmcm", "share_of_atoms": 0.4, "formation_energy_eV_per_atom": -0.609, "structure_is_from": "the Materials Project"}, {"formula": "Fe3Co3Si2", "space_group": "R3m", "share_of_atoms": 0.4, "formation_energy_eV_per_atom": -0.383, "structure_is_from": "the Materials Project"}, {"formula": "FeCoSi2", "space_group": "P2_1", "share_of_atoms": 0.2, "formation_energy_eV_per_atom": -0.397, "structure_is_from": "the Materials Project"}], "energy_above_that_mixture_meV_per_atom": 54}, "notes_on_the_results": {"notes": ["The formation energy is relative to fcc Ca, ferromagnetic bcc Fe, ferromagnetic fcc Co (lower in r²SCAN than its usual form) and diamond Si.", "The relaxed crystal is itself among the listed phases, one from Alexandria.", "The magnetic order is undecided, since the lowest states are too close to rank with confidence.", "In its magnetic order, a distortion strains the crystal by up to 0.3%, which is averaged out in the structure that is given."]}, "run_times": {"relaxation_and_ground_state": ["The learned potential PET-OMat, first guess at the structure, which DFT may not use (5 atoms): 8 s on 4 vCPUs (AMD EPYC).", "r²SCAN single point (5 atoms, 128 k-points, spin-polarised): 65 s on 4 vCPUs (AMD EPYC).", "r²SCAN relaxation (5 atoms, 512 k-points, spin-polarised, 6 steps): 28 s on 4 vCPUs (AMD EPYC).", "r²SCAN relaxation, 6 runs (spin-polarised): from 12 s (5 atoms, 1,125 k-points, 4 steps) to 23 s (10 atoms, 240 k-points, 5 steps) on 16 vCPUs (AMD EPYC), summing to 92 s.", "r²SCAN single point, 16 runs: from 8 s (5 atoms, 576 k-points, light settings) to 28 s (5 atoms, 1,176 k-points, spin-polarised) on 4 vCPUs (AMD EPYC), summing to 5.7 min.", "r²SCAN single point, 5 runs (spin-polarised): from 10 s (10 atoms, 288 k-points, light settings) to 37 s (20 atoms, 144 k-points, light settings) on 16 vCPUs (AMD EPYC), summing to 95 s.", "r²SCAN relaxation, with its SCF unconverged (5 atoms, 512 k-points, spin-polarised, 1 step): 59 s on 16 vCPUs (AMD EPYC).", "r²SCAN relaxation (5 atoms, 512 k-points, spin-polarised, 9 steps): 3.1 min on 16 vCPUs (AMD EPYC).", "r²SCAN single point with band energies (10 atoms, 588 k-points, bands at 424 k-points, spin-polarised): 72 s on 16 vCPUs (AMD EPYC).", "Together these used 2.7 vCPU-hours."]}}